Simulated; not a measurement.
{"formula": "TlInTe2", "space_group": "I4/mcm", "property": "relaxed structure and ground state", "method": {"name": "PBE", "program": "VASP 6.6.1", "in_general": "The crystal is relaxed with density functional theory in VASP, a plane-wave PAW code, using PBE, a GGA functional, with spin. DFT starts from a learned potential's guess (PET-MAD or PET-OMat) where that lies near the starting structure, and from the starting structure too where the guess goes far. A few collinear magnetic orders are tried wherever a moment survives, and the relaxation keeps the starting symmetry unless such an order lowers it. All this is at 0 K, for perfectly ordered crystals, without zero-point energy, spin–orbit coupling, a Hubbard U or long-range dispersion forces. VASP gives the energies, forces and stresses, and our own optimiser moves the atoms and the cell, with the stress corrected for the finite cutoff.", "caveats": ["Spin–orbit coupling, which is left out, may narrow or close this gap. In our tests on 202 insulators with thallium, pooled over methods from PBE and r²SCAN to hybrids and G₀W₀, it took 0.15 eV off the gap in the median, and up to 1.0."]}, "values": {"volume_Å3_per_atom": 34.69, "density_g_per_cm3": 6.87, "formation_energy_eV_per_atom": -0.366, "band_gap_eV": 0.58, "least_direct_gap_eV": 0.75, "magnetic_order": "none"}, "structure": {"cell": {"a": 8.712, "c": 7.313}, "sites": [["Tl", "4a", 0, 0, 0.25], ["In", "4b", 0, 0.5, 0.25], ["Te", "8h", 0.1786, 0.6786, 0]], "relaxed_in": "PBE", "starting_structure": "a measured one from the Crystallography Open Database", "before_relaxation": {"space_group": "I4/mcm", "cell": {"a": 8.478, "c": 7.185}, "sites": [["Tl", "4a", 0, 0, 0.25], ["In", "4b", 0, 0.5, 0.25], ["Te", "8h", 0.18, 0.68, 0]]}}, "measured": ["Measured at an unlisted temperature: a = 8.478 Å and c = 7.185 Å (Banys et al., Materials Letters 9, 269, 1990; COD 1537729). The relaxed volume is 7.5% larger. In the measured cell, the relaxed fractional coordinates put every atom within 0.02 Å of its measured place."], "notes_on_the_results": {"notes": ["Relaxed TlInTe₂: space group I4/mcm, 8 atoms in the primitive cell, 34.69 Å³ per atom, 6.87 g/cm³", "Neighbours: Tl has 2 Tl at 3.66 Å and 8 Te at 3.69 Å. In has 4 Te at 2.86 Å [InTe₄ tetrahedron, angles 101 to 114°]. Te has 2 In at 2.86 Å (79° apart) and 4 Tl at 3.69 Å. The shortest In–In distance is 3.66 Å.", "Formation energy: −0.366 eV per atom, from hcp Tl (space group P6_3/mmc), tetragonal In (space group I4/mmm) and trigonal Te (space group P3_121).", "Magnetism: no moments survive from a start with parallel spins.", "Band gap (PBE): 0.58 eV, indirect, from the zone-boundary point k = (1, 0, 0) to a point near k = (0.5, 0.5, 0.25). The least direct gap is 0.75 eV, at a point near k = (1, 0, 0.12). Spin–orbit coupling, which is left out, may narrow or close this gap. In our tests on 202 insulators with thallium, pooled over methods from PBE and r²SCAN to hybrids and G₀W₀, it took 0.15 eV off the gap in the median, and up to 1.0. Here k is in the reciprocal axes of the conventional cell."]}, "run_times": {"this_calculation": ["VASP, PBE single point (8 atoms, 3×3×3 k-mesh, spin-polarised, light settings): 26 s on 16 vCPUs (Intel Xeon).", "The learned potential PET-OMat, finite-difference Hessian to precondition DFT's relaxation, 2 runs (8 atoms): 8 to 9 s each on 4 vCPUs (AMD EPYC).", "VASP, PBE relaxation, 2 runs (8 atoms): 72 s (3×3×3 k-mesh, 4 steps) and 2.1 min (72 k-points, 3 steps) on 16 vCPUs (AMD EPYC).", "VASP, PBE single point with band energies (8 atoms, 72 k-points, bands at 80 k-points): 2.2 min on 16 vCPUs (AMD EPYC).", "Together these used 96 vCPU-minutes."]}}